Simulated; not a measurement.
{"formula": "SnH3SBr3", "space_group": "Pmc2_1", "property": "refractive index and optical absorption", "method": {"name": "r²SCAN+rVV10 by independent particles, moved to HSE06's gap, without excitons, local fields, phonons or spin–orbit coupling", "program": "dft", "known_error": "In our tests on 54 crystals with direct gaps over 1.2 eV, it missed the refractive index measured below the gap by 3% on average, while Abbe numbers were about a quarter too high, and absorption near the edge was often only half the measured."}, "notes": ["The onsets share the error of HSE06's gap. In our tests on 150 semiconductors to which it gave 1 to 4 eV, HSE06 missed the measured gap by 0.3 eV on average, and was up to about 1 eV too narrow in ionic ones.", "If this is a halide perovskite, its gap with the coupling is far too narrow: in our tests by 0.5 eV with germanium, and in static cubic cells by 1.1 to 2.1 with tin and 1.5 with lead.", "Coordinates of k are in the reciprocal axes of the conventional cell.", "The remaining notes are on the crystal's structure and ground state.", "With spin–orbit coupling a gap in r²SCAN+rVV10 is usually too narrow, so it needn't be nearer the real one than the gap without."], "caution": "Some of these results are doubtful; see the notes after them.", "values": {"refractive_index_at_long_wavelengths": 2.32, "electronic_permittivity": 5.4, "refractive_index_at_589_nm": 2.62, "refractive_index_at_589_nm_by_polarisation": {"along a": 2.81, "along b": 2.52, "along c": 2.54}, "birefringence_at_long_wavelengths": 0.248, "birefringence_at_589_nm": 0.29, "abbe_number": null, "onset_of_direct_absorption_at_1_per_μm_eV": 1.45, "onset_above_band_gap_eV": 0.06, "onset_of_direct_absorption_at_10_per_μm_eV": 2.34, "direct_absorption_at_589_nm_per_μm": 7.2, "efficiency_of_an_ideal_solar_cell_0.5_μm_thick_by_direct_absorption_percent": 30.6}, "structure": {"cell": {"a": 5.836, "b": 7.977, "c": 8.112}, "sites": [["Sn", "2a", 0, 0.222, 0], ["H", "2b", 0.5, 0.2393, 0.2668], ["H", "4c", 0.3274, 0.4188, 0.3811], ["S", "2b", 0.5, 0.3104, 0.424], ["Br", "2a", 0, 0.0874, 0.348], ["Br", "2a", 0, 0.4479, 0.7243], ["Br", "2b", 0.5, 0.2154, 0.9949]], "relaxed_in": "r²SCAN+rVV10", "starting_structure": "a calculated one from the Alexandria database"}, "ground_state": {"method": "r²SCAN+rVV10", "program": "dft", "energy_above_hull_meV_per_atom": 25, "magnetic_order": "none"}, "notes_on_the_results": {"notes": ["Every transition is moved up by 0.30 eV, which makes the least direct gap 1.39 eV, as in HSE06. That is also its band gap.", "The transition across r²SCAN+rVV10's least direct gap, at the zone-boundary point k = (0.5, 0, 0), is allowed: its Kane energy 2|p|²/m is 3.91 eV, as a mean over polarisations (12 along a, 0.00 along b and 0.00 along c).", "Some polarisation reaches 1 per μm at 1.40 eV, and at 1.75 eV all of them do, a spread of 0.35 eV. By axis, it is first reached at 1.40 eV along a, 1.75 eV along b and 1.70 eV along c.", "Up to 8 eV, the mean ε₂, smoothed by 0.1 eV, has peaks of 4.2 at 3.1 eV, 4.5 at 5.1 eV and 6.4 at 6.1 eV.", "Light of 589 nm lies above the direct gap, so the index there is the real part of a complex one, which we haven't tested and which can change fast with the wavelength. The mean index rises by 0.0523 from 656 to 486 nm, for an Abbe number of 31.0, which doesn't count, since the crystal absorbs at or near those wavelengths.", "Sunlight (AM1.5G) offers 33.2 mA/cm² above the band gap of 1.39 eV, of which a film 500 nm thick on a mirror, with no reflection at its front, absorbs 30.4. With only the radiative loss of a perfect absorber with that gap, a film's efficiency would be 30.6%.", "Spin–orbit coupling, which is left out, narrows the least direct gap by 0.16 eV, and may move the onsets by as much. The absorption at 589 nm could then be much stronger.", "The remaining notes are on the crystal's structure and ground state.", "The crystal's relaxation began in space group Pc with 16 atoms in the primitive cell, and ended within 0.03 Å of the higher symmetry of space group Pmc2_1.", "The crystal's strongest bonds, judged by their lengths, formed chains before its relaxation, and now form a three-dimensional network.", "At its size, the gap in r²SCAN+rVV10 is typically 20 to 40% too narrow, by our tests, and can be under half the real one."]}, "run_times": {"this_property": ["HSE06 single point with band energies (16 atoms, 54 k-points, bands at 3 k-points): 24 s on 32 vCPUs (Intel Xeon).", "r²SCAN+rVV10 single point with independent-particle optics (16 atoms, 48 k-points, 24-point k-mesh for the optics, 114 bands, k·p interpolation between the k-points): 97 s on 4 vCPUs (Intel Xeon).", "r²SCAN+rVV10 single point with independent-particle optics (16 atoms, 48 k-points, 1 k-point for the optics, 24 empty bands): 72 s on 4 vCPUs (Intel Xeon).", "Together these used 24 vCPU-minutes."]}}